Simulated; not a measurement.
{"formula": "CuHg2BS4", "space_group": "I-4", "property": "point defect", "of": {"defect": "F on S's site"}, "method": {"name": "r²SCAN supercell at one k-point, searched from several starting structures in PBEsol, corrected for its size, and set against HSE06's band edges", "program": "VASP 6.6.1, with our DFT code for the band edges and the permittivity, and pydefect 0.10.1 for the correction"}, "notes": ["F₂ is taken as no richer than at 1000 K and 1 bar, and all else is at 0 K.", "Only the nearest neighbours are listed, so longer bonds may be left out.", "The remaining notes are on the crystal's structure and ground state.", "r²SCAN puts Cu's and Ag's filled d levels too high, so such a compound's gap is typically 0.6 to 1.1 eV too narrow, and can close."], "caution": "Some of these results are doubtful; see the notes after them.", "structure": {"cell": {"a": 5.493, "c": 10.195}, "sites": [["Cu", "2a", 0, 0, 0], ["Hg", "2b", 0, 0, 0.5], ["Hg", "2c", 0, 0.5, 0.25], ["B", "2d", 0, 0.5, 0.75], ["S", "8g", 0.1786, 0.2794, 0.8638]], "relaxed_in": "r²SCAN", "starting_structure": "a calculated one from the Alexandria database"}, "values": {"host_band_gap_eV": 1.25, "stable_charges": [1, -1], "transition_levels": [{"charges": "+1/-1", "above_valence_band_eV": 0.83, "below_conduction_band_eV": 0.42}], "formation_energy_with_fermi_level_at_valence_band_top_eV": {"+1": 0.16, "-1": 1.83}, "formation_energy_with_fermi_level_in_mid_gap_eV": 0.79, "growth_for_these_energies": {"favours_the_defect": "most", "chemical_potentials_from_elements_at_0_K_eV": {"F": -3.8, "S": -0.48}, "in_equilibrium_with": ["the phases into which the crystal would decompose, in its place", "elemental Hg", "solid HgS from the Materials Project", "solid CuBS₂ from the Materials Project", "solid BF₃ from the Materials Project", "solid Cu₃BS₄ from Alexandria"]}}, "ground_state": {"method": "r²SCAN", "program": "our DFT code", "energy_above_hull_meV_per_atom": 34, "magnetic_order": "none"}, "notes_on_the_results": {"notes": ["Charges from +1 to −1 were calculated, in a supercell of 48 atoms whose images lie 10.1 Å apart. There, at one mean-value k-point, away from Γ, VASP relaxed eleven defect structures with PBEsol, and then, with r²SCAN, the best at each charge that the defect held. A relaxation stops, often at its first step in the second functional, once it is predicted to gain under 4 meV more in the first or 8 meV in the second, and that gain is counted. One that runs out of steps may have up to 50 meV left. The size correction (after Kumagai and Oba) uses a static permittivity of 17.2 to 19.8 by axis, from our DFT code's perturbation theory with r²SCAN. That functional gives this crystal a direct gap of only 0.44 eV, so the permittivity is a rough one, from a coarse k-mesh that avoids the points of high symmetry.", "Aligned by the mean electrostatic potential, HSE06's valence-band top lies 0.59 eV below r²SCAN's, and its conduction-band bottom 0.21 eV above r²SCAN's, whose gap is 0.45 eV with the supercell's settings. These values leave out spin–orbit coupling, which hardly changes the ground state's gap. Unless it is said below, a deep level stays put while those edges move, so its depth changes by that edge's shift.", "The level (+1/−1) takes more than one electron at once (negative U), and there the charge 0 lies 0.42 eV higher by a hydrogen-like estimate.", "At a charge of +1, it has 1 B at 1.39 Å, where S had 1 B at 1.94 Å, 1 Cu at 2.29 Å and 2 Hg at 2.55 to 2.61 Å (of which 1 Cu is now 3.30 Å away and 2 Hg are now 3.16 to 3.22 Å away), and lies 0.6 Å off the site. At a charge of −1, it has 1 B at 1.39 Å and 1 Hg at 2.66 Å, where S had 1 B at 1.94 Å, 1 Cu at 2.29 Å and 2 Hg at 2.55 to 2.61 Å (of which 1 Cu is now 3.09 Å away and 1 Hg is now 2.83 Å away), and lies 0.9 Å off the site, and one Hg atom has moved 0.8 Å towards the defect's site.", "These energies put the crystal 34 meV per atom above its competing phases of other formulas, so it is taken as level with them, which narrows the chemical potentials' range or fixes them."], "on_the_method": {"known_error": "Twenty donors' levels were 0.15 eV from measured ones on average, but the seven deeper than 0.1 eV were 0.4 off and the worst 1.4; formation energies were 0.5 eV off for Schottky and Frenkel pairs, nearly all in halides, and a like calculation of neutral oxygen vacancies was 0.8 eV off."}}, "run_times": {"this_property": ["Our DFT code, HSE06 single point with band energies (8 atoms, 5×5×5 k-mesh, bands at 2 k-points): 1.9 min on 16 vCPUs (Intel Xeon).", "Our DFT code, r²SCAN single point with band energies (8 atoms, 128 k-points, bands at 4 k-points): 4 s on 4 vCPUs (AMD EPYC 9R45).", "Our DFT code, r²SCAN DFPT permittivity and Born charges with their ground state (8 atoms, 4×4×4 k-mesh): 3.5 min on 4 vCPUs (AMD EPYC 9R14).", "Our DFT code, r²SCAN DFPT Γ-point phonons with their ground state (8 atoms, 4×4×4 k-mesh): 15 min on 4 vCPUs (AMD EPYC 9R45).", "pydefect, finite-size charge corrections, 10 runs: 2 s each on 4 vCPUs (Intel Xeon), summing to 20 s.", "Its runs, timed or not, include those on the perfect crystal, and any on an element, but not those behind its hull of competing phases."]}}